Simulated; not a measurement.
{"series": "A molecule parts over two of the surface's atoms (the proton's relay: none; the surface: fluorinated rutile TiO₂(110), with 5.2 terminal F and 5.2 bridging F per nm²; the site: 1; the cation's halogens: F; the atoms to which its halves are drawn: Ti and O)", "what_changes": "the etchant", "about": "These values are gathered from the members' own records, and the series may have further members that aren't given here. A pair of members is compared in the methods that have both. The methods disagree on it if two put it in opposite orders, each by more than any stated margin, and it's otherwise too close to tell if one is within that margin. Signs are counted likewise. A percentage is null where the mean size is within the margin. Agreement between methods doesn't show that they're right.", "quantities": [{"quantity": "the barrier from the lowest earlier minimum on the surface to the saddle, in eV", "methods_and_checks": ["Plane-wave PAW DFT on slabs in the DFT code, with no zero-point terms. A learned potential proposed the structures, r²SCAN+rVV10 converged them, and any other method is a single point on those. This sort of step hasn't been checked against measurements. Where 17 saddles from the same search were set against experiments, mostly for small molecules on silicon and metals, r²SCAN+rVV10's energy from the gas was off by 0.38 eV on average (70% of their mean size), and too low in 16. RPBE has no dispersion term, so can put a state that dispersion binds, as it does a large adsorbed molecule, far too high. The methods' agreement is therefore also counted without it."], "members": [{"member": "HCl", "note": "Its own record lists a doubt. ", "r²SCAN+rVV10": 1.52, "HSE06-D3(BJ)": 1.74, "rev-vdW-DF2": 1.48, "RPBE": 1.64, "ωB97M-V": 1.79}, {"member": "HF", "note": "Its own record lists a doubt. Its path leads to *TiF–F + H (on 1 O), in a form 0.55 eV above the lowest product found in r²SCAN+rVV10. The barrier to that one wasn't calculated.", "r²SCAN+rVV10": 1.16, "HSE06-D3(BJ)": 1.37, "rev-vdW-DF2": 1.13, "RPBE": 1.19, "ωB97M-V": 1.34}], "agreement": {"margin": 0.03, "all methods but RPBE": {"on_each_member's_sign": {"agree": 2, "disagree": 0}, "on_each_pair's_order": {"agree": 1, "disagree": 0}}, "all methods": {"on_each_member's_sign": {"agree": 2, "disagree": 0}, "on_each_pair's_order": {"agree": 1, "disagree": 0}}, "HSE06-D3(BJ) against r²SCAN+rVV10": {"on_each_member's_sign": {"agree": 2, "disagree": 0}, "on_each_pair's_order": {"agree": 1, "disagree": 0}, "mean_difference": 0.215, "mean_absolute_difference_as_percent_of_the_mean_size": 16.0, "mean_absolute_difference_in_changes_between_members_as_percent_of_their_mean_size": 2.8}, "rev-vdW-DF2 against r²SCAN+rVV10": {"on_each_member's_sign": {"agree": 2, "disagree": 0}, "on_each_pair's_order": {"agree": 1, "disagree": 0}, "mean_difference": -0.035, "mean_absolute_difference_as_percent_of_the_mean_size": 2.6, "mean_absolute_difference_in_changes_between_members_as_percent_of_their_mean_size": 2.8}, "ωB97M-V against r²SCAN+rVV10": {"on_each_member's_sign": {"agree": 2, "disagree": 0}, "on_each_pair's_order": {"agree": 1, "disagree": 0}, "mean_difference": 0.225, "mean_absolute_difference_as_percent_of_the_mean_size": 16.8, "mean_absolute_difference_in_changes_between_members_as_percent_of_their_mean_size": 25.0}, "RPBE against r²SCAN+rVV10": {"on_each_member's_sign": {"agree": 2, "disagree": 0}, "on_each_pair's_order": {"agree": 1, "disagree": 0}, "mean_difference": 0.075, "mean_absolute_difference_as_percent_of_the_mean_size": 5.6, "mean_absolute_difference_in_changes_between_members_as_percent_of_their_mean_size": 25.0}}}, {"quantity": "the largest rise on the whole way from the reactants to the products, any desorption included, in eV", "methods_and_checks": ["Plane-wave PAW DFT on slabs in the DFT code, with no zero-point terms. A learned potential proposed the structures, r²SCAN+rVV10 converged them, and any other method is a single point on those. This sort of step hasn't been checked against measurements. Where 17 saddles from the same search were set against experiments, mostly for small molecules on silicon and metals, r²SCAN+rVV10's energy from the gas was off by 0.38 eV on average (70% of their mean size), and too low in 16. RPBE has no dispersion term, so can put a state that dispersion binds, as it does a large adsorbed molecule, far too high. The methods' agreement is therefore also counted without it."], "members": [{"member": "HCl", "note": "Its own record lists a doubt. ", "r²SCAN+rVV10": 1.52, "HSE06-D3(BJ)": 1.74, "rev-vdW-DF2": 1.48, "RPBE": 1.71, "ωB97M-V": 1.79}, {"member": "HF", "note": "Its own record lists a doubt. Its path leads to *TiF–F + H (on 1 O), in a form 0.55 eV above the lowest product found in r²SCAN+rVV10. The barrier to that one wasn't calculated.", "r²SCAN+rVV10": 1.16, "HSE06-D3(BJ)": 1.37, "rev-vdW-DF2": 1.13, "RPBE": 1.23, "ωB97M-V": 1.34}], "agreement": {"margin": 0.03, "all methods but RPBE": {"on_each_member's_sign": {"agree": 2, "disagree": 0}, "on_each_pair's_order": {"agree": 1, "disagree": 0}}, "all methods": {"on_each_member's_sign": {"agree": 2, "disagree": 0}, "on_each_pair's_order": {"agree": 1, "disagree": 0}}, "HSE06-D3(BJ) against r²SCAN+rVV10": {"on_each_member's_sign": {"agree": 2, "disagree": 0}, "on_each_pair's_order": {"agree": 1, "disagree": 0}, "mean_difference": 0.215, "mean_absolute_difference_as_percent_of_the_mean_size": 16.0, "mean_absolute_difference_in_changes_between_members_as_percent_of_their_mean_size": 2.8}, "rev-vdW-DF2 against r²SCAN+rVV10": {"on_each_member's_sign": {"agree": 2, "disagree": 0}, "on_each_pair's_order": {"agree": 1, "disagree": 0}, "mean_difference": -0.035, "mean_absolute_difference_as_percent_of_the_mean_size": 2.6, "mean_absolute_difference_in_changes_between_members_as_percent_of_their_mean_size": 2.8}, "ωB97M-V against r²SCAN+rVV10": {"on_each_member's_sign": {"agree": 2, "disagree": 0}, "on_each_pair's_order": {"agree": 1, "disagree": 0}, "mean_difference": 0.225, "mean_absolute_difference_as_percent_of_the_mean_size": 16.8, "mean_absolute_difference_in_changes_between_members_as_percent_of_their_mean_size": 25.0}, "RPBE against r²SCAN+rVV10": {"on_each_member's_sign": {"agree": 2, "disagree": 0}, "on_each_pair's_order": {"agree": 1, "disagree": 0}, "mean_difference": 0.13, "mean_absolute_difference_as_percent_of_the_mean_size": 9.7, "mean_absolute_difference_in_changes_between_members_as_percent_of_their_mean_size": 33.3}}}, {"quantity": "the saddle's energy from the gas, in eV", "methods_and_checks": ["Plane-wave PAW DFT on slabs in the DFT code, with no zero-point terms. A learned potential proposed the structures, r²SCAN+rVV10 converged them, and any other method is a single point on those. This sort of step hasn't been checked against measurements. Where 17 saddles from the same search were set against experiments, mostly for small molecules on silicon and metals, r²SCAN+rVV10's energy from the gas was off by 0.38 eV on average (70% of their mean size), and too low in 16. RPBE has no dispersion term, so can put a state that dispersion binds, as it does a large adsorbed molecule, far too high. The methods' agreement is therefore also counted without it."], "members": [{"member": "HCl", "note": "Its own record lists a doubt. ", "r²SCAN+rVV10": 1.3, "HSE06-D3(BJ)": 1.49, "rev-vdW-DF2": 1.3, "RPBE": 1.71, "ωB97M-V": 1.58}, {"member": "HF", "note": "Its own record lists a doubt. Its path leads to *TiF–F + H (on 1 O), in a form 0.55 eV above the lowest product found in r²SCAN+rVV10. The barrier to that one wasn't calculated.", "r²SCAN+rVV10": 0.86, "HSE06-D3(BJ)": 1.13, "rev-vdW-DF2": 0.93, "RPBE": 1.23, "ωB97M-V": 1.08}], "agreement": {"margin": 0.03, "all methods but RPBE": {"on_each_member's_sign": {"agree": 2, "disagree": 0}, "on_each_pair's_order": {"agree": 1, "disagree": 0}}, "all methods": {"on_each_member's_sign": {"agree": 2, "disagree": 0}, "on_each_pair's_order": {"agree": 1, "disagree": 0}}, "HSE06-D3(BJ) against r²SCAN+rVV10": {"on_each_member's_sign": {"agree": 2, "disagree": 0}, "on_each_pair's_order": {"agree": 1, "disagree": 0}, "mean_difference": 0.23, "mean_absolute_difference_as_percent_of_the_mean_size": 21.3, "mean_absolute_difference_in_changes_between_members_as_percent_of_their_mean_size": 18.2}, "rev-vdW-DF2 against r²SCAN+rVV10": {"on_each_member's_sign": {"agree": 2, "disagree": 0}, "on_each_pair's_order": {"agree": 1, "disagree": 0}, "mean_difference": 0.035, "mean_absolute_difference_as_percent_of_the_mean_size": 3.2, "mean_absolute_difference_in_changes_between_members_as_percent_of_their_mean_size": 15.9}, "ωB97M-V against r²SCAN+rVV10": {"on_each_member's_sign": {"agree": 2, "disagree": 0}, "on_each_pair's_order": {"agree": 1, "disagree": 0}, "mean_difference": 0.25, "mean_absolute_difference_as_percent_of_the_mean_size": 23.1, "mean_absolute_difference_in_changes_between_members_as_percent_of_their_mean_size": 13.6}, "RPBE against r²SCAN+rVV10": {"on_each_member's_sign": {"agree": 2, "disagree": 0}, "on_each_pair's_order": {"agree": 1, "disagree": 0}, "mean_difference": 0.39, "mean_absolute_difference_as_percent_of_the_mean_size": 36.1, "mean_absolute_difference_in_changes_between_members_as_percent_of_their_mean_size": 9.1}}}, {"quantity": "the adsorption energy, in eV", "methods_and_checks": ["Plane-wave PAW DFT on slabs in the DFT code, with no zero-point terms. A learned potential proposed the structures, r²SCAN+rVV10 converged them, and any other method is a single point on those. This sort of step hasn't been checked against measurements. Where 17 saddles from the same search were set against experiments, mostly for small molecules on silicon and metals, r²SCAN+rVV10's energy from the gas was off by 0.38 eV on average (70% of their mean size), and too low in 16. RPBE has no dispersion term, so can put a state that dispersion binds, as it does a large adsorbed molecule, far too high. The methods' agreement is therefore also counted without it."], "members": [{"member": "HCl", "note": "Its own record lists a doubt.", "r²SCAN+rVV10": -0.22, "HSE06-D3(BJ)": -0.25, "rev-vdW-DF2": -0.17, "RPBE": 0.06, "ωB97M-V": -0.2}, {"member": "HF", "note": "Its own record lists a doubt.", "r²SCAN+rVV10": -0.3, "HSE06-D3(BJ)": -0.24, "rev-vdW-DF2": -0.2, "RPBE": 0.04, "ωB97M-V": -0.26}], "agreement": {"margin": 0.03, "all methods but RPBE": {"on_each_member's_sign": {"agree": 2, "disagree": 0}, "on_each_pair's_order": {"agree": 0, "disagree": 0, "too_close_to_tell": 1}}, "all methods": {"on_each_member's_sign": {"agree": 0, "disagree": 2}, "on_each_pair's_order": {"agree": 0, "disagree": 0, "too_close_to_tell": 1}}, "HSE06-D3(BJ) against r²SCAN+rVV10": {"on_each_member's_sign": {"agree": 2, "disagree": 0}, "on_each_pair's_order": {"agree": 0, "disagree": 0, "too_close_to_tell": 1}, "mean_difference": 0.015, "mean_absolute_difference_as_percent_of_the_mean_size": 17.3, "mean_absolute_difference_in_changes_between_members_as_percent_of_their_mean_size": 112.5}, "rev-vdW-DF2 against r²SCAN+rVV10": {"on_each_member's_sign": {"agree": 2, "disagree": 0}, "on_each_pair's_order": {"agree": 0, "disagree": 0, "too_close_to_tell": 1}, "mean_difference": 0.075, "mean_absolute_difference_as_percent_of_the_mean_size": 28.8, "mean_absolute_difference_in_changes_between_members_as_percent_of_their_mean_size": 62.5}, "ωB97M-V against r²SCAN+rVV10": {"on_each_member's_sign": {"agree": 2, "disagree": 0}, "on_each_pair's_order": {"agree": 1, "disagree": 0}, "mean_difference": 0.03, "mean_absolute_difference_as_percent_of_the_mean_size": 11.5, "mean_absolute_difference_in_changes_between_members_as_percent_of_their_mean_size": 25.0}, "RPBE against r²SCAN+rVV10": {"on_each_member's_sign": {"agree": 0, "disagree": 2}, "on_each_pair's_order": {"agree": 0, "disagree": 0, "too_close_to_tell": 1}, "mean_difference": 0.31, "mean_absolute_difference_as_percent_of_the_mean_size": 119.2, "mean_absolute_difference_in_changes_between_members_as_percent_of_their_mean_size": 75.0}}}, {"quantity": "the reaction energy, in eV", "methods_and_checks": ["Plane-wave PAW DFT on slabs in the DFT code, with no zero-point terms. A learned potential proposed the structures, r²SCAN+rVV10 converged them, and any other method is a single point on those. This sort of step hasn't been checked against measurements. Where 17 saddles from the same search were set against experiments, mostly for small molecules on silicon and metals, r²SCAN+rVV10's energy from the gas was off by 0.38 eV on average (70% of their mean size), and too low in 16. RPBE has no dispersion term, so can put a state that dispersion binds, as it does a large adsorbed molecule, far too high. The methods' agreement is therefore also counted without it."], "members": [{"member": "HCl", "note": "Its own record lists a doubt. Its path ends as *TiF–Cl + H (on 1 O). ", "r²SCAN+rVV10": 1.09, "HSE06-D3(BJ)": 1.22, "rev-vdW-DF2": 1.12, "RPBE": 1.47, "ωB97M-V": 1.24}, {"member": "HF", "note": "Its own record lists a doubt. Its path ends as *TiF–F + H (on 1 O). It's to the lowest product found, which is at another bond or site than the path. The path's own is +0.62 eV in r²SCAN+rVV10. The lowest product also has Ti97–F124 and Ti97–F129 formed, and O85–Ti97, Ti97–O109 and Ti97–O114 parted, which its energy includes. In the lowest product H134 lies 2.8 Å under Ti97, where it may not get directly from the gas. ", "r²SCAN+rVV10": 0.07, "HSE06-D3(BJ)": 0.33, "rev-vdW-DF2": 0.07, "RPBE": 0.0, "ωB97M-V": 0.15}], "agreement": {"margin": 0.03, "all methods but RPBE": {"on_each_member's_sign": {"agree": 2, "disagree": 0}, "on_each_pair's_order": {"agree": 1, "disagree": 0}}, "all methods": {"on_each_member's_sign": {"agree": 1, "disagree": 0, "too_close_to_tell": 1}, "on_each_pair's_order": {"agree": 1, "disagree": 0}}, "HSE06-D3(BJ) against r²SCAN+rVV10": {"on_each_member's_sign": {"agree": 2, "disagree": 0}, "on_each_pair's_order": {"agree": 1, "disagree": 0}, "mean_difference": 0.195, "mean_absolute_difference_as_percent_of_the_mean_size": 33.6, "mean_absolute_difference_in_changes_between_members_as_percent_of_their_mean_size": 12.7}, "rev-vdW-DF2 against r²SCAN+rVV10": {"on_each_member's_sign": {"agree": 2, "disagree": 0}, "on_each_pair's_order": {"agree": 1, "disagree": 0}, "mean_difference": 0.015, "mean_absolute_difference_as_percent_of_the_mean_size": 2.6, "mean_absolute_difference_in_changes_between_members_as_percent_of_their_mean_size": 2.9}, "ωB97M-V against r²SCAN+rVV10": {"on_each_member's_sign": {"agree": 2, "disagree": 0}, "on_each_pair's_order": {"agree": 1, "disagree": 0}, "mean_difference": 0.115, "mean_absolute_difference_as_percent_of_the_mean_size": 19.8, "mean_absolute_difference_in_changes_between_members_as_percent_of_their_mean_size": 6.9}, "RPBE against r²SCAN+rVV10": {"on_each_member's_sign": {"agree": 1, "disagree": 0, "too_close_to_tell": 1}, "on_each_pair's_order": {"agree": 1, "disagree": 0}, "mean_difference": 0.155, "mean_absolute_difference_as_percent_of_the_mean_size": 38.8, "mean_absolute_difference_in_changes_between_members_as_percent_of_their_mean_size": 44.1}}}]}